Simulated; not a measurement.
{"formula": "HTeO3", "space_group": "Pna2_1", "property": "orbital make-up of the electronic states", "method": {"name": "r²SCAN+rVV10, with Löwdin's projections of the states", "program": "our DFT code", "known_error": "In our tests on 61 crystals, our DFT code and VASP agreed within 0.05 eV on a centre and 1 point on a share nine times in ten, but another choice of orbitals often changes a share by 10 to 60% of itself, and typically moves a centre by 0.1 eV, or by 0.3 for an early metal's d and 0.7 for a metal's p."}, "notes": ["Our DFT code projects the states on free atoms' orbitals, made orthogonal by Löwdin's method, and our own script averages over energy, so counts and shares are approximate.", "A shell's centre is the mean energy of the middle 80% of its filled states, over all its element's atoms, and its marks are the means around their 10% and 90% points. Its count includes its share of the bonds, so a formally empty shell has one too.", "What a shell has below the lowest energy that is counted, as in the 2s bands of N, O and F, is left out, so its count can be short.", "Energies are from the valence-band top, and states are counted down to −12 eV, or −17 for Te 5s. A shell may have gaps between its marks, so its centre is a mean and needn't be a level. Weight in a distant band can pull a mark far out, and the centre too.", "The shares of the highest filled and the lowest empty state are means over any states that are degenerate with them. Those within 0.3 eV can differ, since a flatter band nearby can outweigh that state.", "The rest of the states lies in shells that aren't named, such as most elements' outer s, or in no orbital, as between the atoms.", "These states are calculated without spin–orbit coupling, which would split Te 5p.", "The remaining notes are on the crystal's structure and ground state.", "The gap in r²SCAN+rVV10 is typically 20 to 30% too narrow, by our tests."], "caution": "The crystal's structure or ground state is in some doubt; see the notes after the results.", "structure": {"cell": {"a": 12.017, "b": 8.018, "c": 4.726}, "sites": [["H", "4a", 0.2224, 0.1145, 0], ["H", "4a", 0.2495, 0.385, 0.1966], ["Te", "4a", 0.0603, 0.6404, 0.0437], ["Te", "4a", 0.1104, 0.0343, 0.4099], ["O", "4a", 0.0152, 0.9073, 0.6687], ["O", "4a", 0.0492, 0.546, 0.4057], ["O", "4a", 0.0762, 0.2349, 0.6123], ["O", "4a", 0.1484, 0.838, 0.2204], ["O", "4a", 0.209, 0.1693, 0.1837], ["O", "4a", 0.2323, 0.0048, 0.6764]], "relaxed_in": "r²SCAN+rVV10", "starting_structure": "a calculated one from the Materials Project"}, "values": {"filled_shells": {"H 1s": {"electrons_per_atom": 0.3, "centre_eV": -6.69, "lower_mark_eV": -9.3, "upper_mark_eV": -4.5}, "Te 5s": {"electrons_per_atom": 1.1, "centre_eV": -8.98, "lower_mark_eV": -11.7, "upper_mark_eV": -1.0}, "Te 5p": {"electrons_per_atom": 1.6, "centre_eV": -5.41, "lower_mark_eV": -8.2, "upper_mark_eV": -1.8}, "O 2p": {"electrons_per_atom": 5.0, "centre_eV": -3.17, "lower_mark_eV": -7.4, "upper_mark_eV": -1.1}}, "shares_within_0.3_eV_of_the_valence_band_top_percent": {"O 2p": 71, "Te 5s": 15, "Te 5p": 11, "the rest": 3}, "shares_within_0.3_eV_of_the_conduction_band_bottom_percent": {"O 2p": 46, "Te 5s": 32, "Te 5p": 10, "H 1s": 2, "the rest": 11}, "shares_of_the_highest_filled_state_percent": {"O 2p": 72, "Te 5s": 15, "Te 5p": 11, "the rest": 3}, "shares_of_the_lowest_empty_state_percent": {"O 2p": 46, "Te 5s": 32, "Te 5p": 8, "H 1s": 3, "the rest": 11}}, "ground_state": {"method": "r²SCAN+rVV10", "program": "our DFT code", "energy_above_hull_meV_per_atom": 0, "magnetic_order": "none"}, "notes_on_the_results": {"notes": ["The remaining notes are on the crystal's structure and ground state.", "Only estimates put some other structures of this formula higher, so one may still be lower. They rest partly on a stored DFT result in our DFT code's r²SCAN+D4, shifted by a fit to the scale of our DFT code's r²SCAN+rVV10, and partly on a structure that a learned potential relaxed, and DFT didn't."]}, "run_times": {"this_property": ["Our DFT code, r²SCAN+rVV10 single point with density of states (40 atoms, 54 k-points, 420-point k-mesh for the density of states): 2.2 min on 16 vCPUs (AMD EPYC)."]}}